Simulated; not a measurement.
{"formula": "LaY2Ga6", "space_group": "P6/mmm", "property": "orbital make-up of the electronic states", "method": {"name": "r²SCAN, with Löwdin's projections of the states", "program": "our DFT code", "known_error": "In our tests on 61 crystals, our DFT code and VASP agreed within 0.05 eV on a centre and 1 point on a share nine times in ten, but another choice of orbitals often changes a share by 10 to 60% of itself, and typically moves a centre by 0.1 eV, or by 0.3 for an early metal's d and 0.7 for a metal's p."}, "notes": ["Our DFT code projects the states on free atoms' orbitals, made orthogonal by Löwdin's method, and our own script averages over energy, so counts and shares are approximate.", "A shell's centre is the mean energy of the middle 80% of its filled states, over all its element's atoms, and its marks are the means around their 10% and 90% points. Its count includes its share of the bonds, so a formally empty shell has one too.", "Energies are from the Fermi level, and states are counted down to −12 eV, or −17 for La 5d, Y 4d, Ga 4s and Ga 4p. A shell may have gaps between its marks, so its centre is a mean and needn't be a level. Weight in a distant band can pull a mark far out, and the centre too.", "Densities of states are of both spins, and are converged to about 5%, except beside narrow peaks and in dips. Those at the Fermi level are averaged over about 0.1 eV, so beside a steep edge they take in its tail.", "The rest of the states lies in shells that aren't named, such as most elements' outer s, or in no orbital, as between the atoms. Most metals' empty p shells aren't projected on, so their neighbours' counts and shares take in part of that weight.", "The d shells of La and Y are wide enough to take in part of the neighbours' states, so their weight in the filled states and at the Fermi level can be too high.", "The f shell of La is empty in the free atom, so its count is mixed in from other states, and its weight in the filled states and at the Fermi level depends much on the projection."], "values": {"filled_shells": {"La 5d": {"electrons_per_atom": 2.2, "centre_eV": -2.06, "lower_mark_eV": -7.0, "upper_mark_eV": -0.3}, "La 4f": {"electrons_per_atom": 0.1, "centre_eV": -1.69, "lower_mark_eV": -5.0, "upper_mark_eV": -0.3}, "Y 4d": {"electrons_per_atom": 1.9, "centre_eV": -1.89, "lower_mark_eV": -6.9, "upper_mark_eV": -0.3}, "Ga 4s": {"electrons_per_atom": 1.0, "centre_eV": -7.07, "lower_mark_eV": -9.2, "upper_mark_eV": -3.5}, "Ga 4p": {"electrons_per_atom": 2.3, "centre_eV": -2.73, "lower_mark_eV": -7.3, "upper_mark_eV": -0.7}}, "states_at_the_fermi_level_per_eV_per_atom": 0.39, "mean_states_per_eV_per_atom_in_ranges_from_the_fermi_level": {"−1.5 to 0 eV": 0.6, "−0.3 to 0 eV": 0.38, "0 to 0.3 eV": 0.4, "0 to 1.5 eV": 0.27}, "shares_at_the_fermi_level_percent": {"Y 4d": 43, "Ga 4p": 29, "La 5d": 22, "Ga 4s": 2, "La 4f": 2, "the rest": 3}, "states_at_the_fermi_level_per_eV_per_atom_of_its_element": {"La 5d": 0.75, "La 4f": 0.058, "Y 4d": 0.75, "Ga 4s": 0.011, "Ga 4p": 0.17}}, "structure": {"cell": {"a": 7.307, "c": 4.26}, "sites": [["La", "1a", 0, 0, 0], ["Y", "2c", "1/3", "2/3", 0], ["Ga", "6k", 0.3356, 0, 0.5]], "relaxed_in": "r²SCAN", "starting_structure": "a calculated one from the Alexandria database"}, "ground_state": {"method": "r²SCAN", "program": "our DFT code", "energy_above_hull_meV_per_atom": 11, "magnetic_order": "none"}, "notes_on_the_results": {"notes": ["Within 1.5 eV of the Fermi level the density of states, per eV and atom and averaged over about 0.1 eV, is highest (0.91) at −0.90 eV. It stays above half of that from −2.53 to −0.33 eV, which reaches beyond those 1.5 eV. Within 1.5 eV of the Fermi level it is lowest (0.12) at +1.10 eV."]}, "run_times": {"this_property": ["Our DFT code, r²SCAN single point with density of states (9 atoms, 288 k-points, 1,936-point k-mesh for the density of states): 16 s on 16 vCPUs (AMD EPYC)."]}}